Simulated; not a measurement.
{"step": "Al(N(CH3)2)2(iPr-amd)* → Al(N(CH3)2)2* + iPr-amd*", "abbreviations": {"iPr-amd": "N,N'-diisopropylacetamidinate, C8H17N2"}, "face": "θ-CuAl₂(101)", "about": "Part of a network of reactions for the thermal atomic layer deposition of CuAl2 on itself. The slab was cut from the crystal at rev-vdW-DF2's lattice (a = 6.044, c = 4.870 Å), and is 6.3 Å thick, with its lowest 42% of atoms held and Al and Cu outermost. In rev-vdW-DF2 its surface energy is 20% above that of the lowest face that was tried, (001), at chemical potentials midway between those of the film's equilibria with its two neighbouring solids. In rev-vdW-DF2's tests of this slab with Cl, CO and an adatom, a finer k-mesh than the energies' moved an energy of adsorption by up to 0.03 eV (2.5%), a wider cell (where the site was the same) by 0.01 eV (1.1%), and more held layers by 0.11 eV (10.4%), where the percentages are of those energies' mean size. By rev-vdW-DF2's static energies this ending would take up more Al even at the film's Al-poor limit, so a lone fragment here binds to a face that would probably be partly covered. The film is taken to be this form of the crystal, though it may grow in another, or be amorphous.", "method": "Plane-wave PAW DFT in our DFT code. rev-vdW-DF2 made the structures and vibrations, from starts that learned potentials proposed, and r²SCAN+rVV10, optB88-vdW and RPBE are single points on those structures. optB88-vdW is close kin to rev-vdW-DF2, so their agreement shows little, and RPBE has no dispersion, so it binds large fragments too weakly. A star marks what is adsorbed. Each fragment is alone in its cell on a clean face, where a film that grows is crowded and rough. Energies are electronic, with no zero-point energy unless they say so. The slab is Al64Cu32, with its lowest 40 atoms held, in a cell of 1.88 nm² by 27.5 Å, with a dipole correction. Its k-mesh is 2×2 shifted for structures and 2×2 shifted for energies, which are extrapolated from a Gaussian smearing of 0.2 eV. Each energy had a search for lower electronic states. rev-vdW-DF2's also tested for a magnet, and the other methods have spin only where it found one. Wavenumbers are with the slab held still, so by the reduced mass the stretch of a bond to one of its atoms is too low, by up to about half where that atom is much the lighter. Reactants and products are each at their lowest found, and apart, from runs that aren't among those timed here. Free molecules and solids were relaxed in rev-vdW-DF2 too, in cells and meshes of their own, and each method has one cutoff for them and the slab. Atoms count as bonded within 1.22 times the sum of their covalent radii plus 0.1 Å, and hollows of different stacking aren't told apart.", "search": "The learned potential PET-MAD began 64 scans, and refined the lowest. Another learned potential climbed from 32 copies of the lowest tops. DFT tried 1 of the lowest paths, and a lower one may exist. Moves between sites and conformers are taken to be faster than the step. One calculator jumped between all these structures, which is the likely cause of any warning on its trajectory's energy.", "known_errors": ["Against 15 barriers of small molecules on Ru, Rh, Ir and NiAl, derived from measurements (three are those of functionals that match molecular beams, one of them RPBE), the mean absolute error was 0.41 eV (46% of the mean size) in rev-vdW-DF2, 0.50 (55%) in r²SCAN+rVV10, 0.35 (39%) in optB88-vdW and 0.16 (18%) in RPBE. On average rev-vdW-DF2 put the 7 from the gas 0.56 eV (77%) too low, the 5 splittings on the surface 0.29 eV (31%) too low and the 3 recombinations 0.28 eV (22%) too high. In rev-vdW-DF2, 29 differences between them of over 0.2 eV (0.87 on average) were 58% off, and 86% had the right sign. So rev-vdW-DF2 missed our pass mark (0.2 eV and 25%, with differences under 50% off and 85% right in sign). RPBE met it. Trends between faces are barely tested. No measured case had a halogen, a precursor or a large ligand, or was on Mo or a silicide.", "In all 26 whole reactions that were checked against tabulated enthalpies (of metal halides, carbonyls and RuO₄), all four methods put the way from the gaseous precursor to the film too far uphill, by a mean 1.6 to 1.9 eV a molecule (47% to 57% of the mean size). Their spread doesn't show this error, and how it's shared among the steps is unknown.", "A random 162 steps were searched again on PET-MAD alone, about three times as hard and from another seed. In rev-vdW-DF2 its top was over 0.1 eV lower (about 14% of a typical barrier) in 24, and that much higher in 11. Only 10 of the lower ones were converged saddles that lead to the products, and those were at most 0.5 eV lower.", "As a test of the program alone, VASP made r²SCAN+rVV10 single points on the same structures for 1099 steps of smaller fragments without spin. Its barriers differed from our DFT code's by a mean 0.004 eV (0.6% of their mean size), and by at most 0.03."], "outcome": "The top is a saddle that was converged on DFT's forces, with a negative curvature along its mode. DFT relaxations from its two sides gave the structures before and after it. Those could stop at 0.05 eV/Å, so either may be a shelf and no true minimum. It's the highest point of a path of several stages, not all of which DFT followed.", "top_above_the_reactants_eV": {"r²SCAN+rVV10": 1.57, "RPBE": 1.55}, "top_above_the_free_molecule_eV": {"r²SCAN+rVV10": -0.7, "optB88-vdW": -0.83, "RPBE": 1.75, "signs": "differ, but only by RPBE's"}, "reaction_energy_eV": {"rev-vdW-DF2": 0.05, "r²SCAN+rVV10": 0.01, "optB88-vdW": 0.21, "RPBE": 0.27, "range": "0.26 eV, 193% of their mean size (0.20 eV without RPBE)", "signs": "too near zero to tell"}, "rates": {"about": "By transition-state theory, at kT/h over the highest in free energy of the top and the two sides, with no tunnelling, diffusion or count of equivalent paths. Where two fragments meet, a constant is per site, and is to be multiplied by both coverages. The adsorbate's atoms vibrate harmonically on a rigid slab, with imaginary modes and those under 50 cm⁻¹ raised to that, which understates the entropy of what is loosely bound.", "°C": [200, 300, 400], "forward": {"rev-vdW-DF2_zero_point_change_to_the_top_eV": -0.04, "rev-vdW-DF2_prefactor_over_the_top_at_300_°C_per_s": "1.3e+12", "log10_rate_constant_per_s": {"rev-vdW-DF2": [-1.2, 1.1, 2.8], "r²SCAN+rVV10": [-4.3, -1.4, 0.6], "optB88-vdW": [-1.3, 1.1, 2.7], "RPBE": [-4.0, -1.2, 0.8], "range": [3.1, 2.5, 2.2], "range_without_RPBE": [3.1, 2.5, 2.2]}}, "backward": {"rev-vdW-DF2_zero_point_change_to_the_top_eV": 0.03, "rev-vdW-DF2_prefactor_over_the_top_at_300_°C_per_s": "1.8e+11", "log10_rate_constant_per_s": {"rev-vdW-DF2": [-2.3, 0.1, 1.7], "r²SCAN+rVV10": [-5.7, -2.8, -0.7], "optB88-vdW": [-0.6, 1.5, 2.9], "RPBE": [-2.7, -0.3, 1.4], "range": [5.1, 4.3, 3.6], "range_without_RPBE": [5.1, 4.3, 3.6]}}, "from_the_gas": {"about": "Of an ideal gas that is trapped at every collision, and then either leaves or takes this step, on 15 sites a nm².", "collisions_per_site_and_s_at_10_Pa": [5000.0, 4600.0, 4200.0], "log10_chance_per_collision": {"rev-vdW-DF2": [-3.6, -4.7, -5.4], "r²SCAN+rVV10": [-3.5, -4.6, -5.3], "optB88-vdW": [-2.1, -3.4, -4.3], "RPBE": [-29.6, -26.1, -23.7], "range": [27.5, 22.7, 19.4], "range_without_RPBE": [1.5, 1.3, 1.1]}}}, "in_rev-vdW-DF2": {"apart": {"Al(N(CH3)2)2(iPr-amd)*": "Al to 2 Al and 1 Cu; N to 1 Al (×2)", "Al(N(CH3)2)2*": "Al to 4 Al and 1 Cu; N to 1 Al (×2)", "iPr-amd*": "C to 1 Al; N to 1 Al and 1 Cu; N to 1 Al"}, "along_the_path": {"before": {"eV_against_the_top_on_the_structures_mesh": -0.86, "parting_Al1–N18_Å": 1.92, "bonded": "Al to 2 Al and 1 Cu; N to 1 Al (×3)"}, "top": {"eV_against_the_top_on_the_structures_mesh": 0.0, "parting_Al1–N18_Å": 2.79, "bonded": "Al to 2 Al and 1 Cu; C to 1 Al; N to 1 Al (×4)"}, "after": {"eV_against_the_top_on_the_structures_mesh": -0.15, "parting_Al1–N18_Å": 3.81, "bonded": "Al to 2 Al and 1 Cu; C to 1 Al; N to 1 Al (×4)"}}, "at_the_top": {"bonds_to_the_slab_Å": {"Al1–Cu(s)": [2.28], "Al1–Al(s)": [2.81, 2.82], "C6–Al(s)": [2.47], "N7–Al(s)": [2.0], "N18–Al(s)": [2.07], "N33–Al(s)": [2.25], "N42–Al(s)": [2.1]}, "own_bonds_Å": {"C2–C6": 1.5, "C6–N7": 1.32, "N7–C8": 1.47, "C8–C10": 1.53, "C8–C14": 1.53, "C6–N18": 1.37, "N18–C19": 1.48, "C19–C21": 1.53, "C19–C25": 1.54, "Al1–N33": 1.91, "C29–N33": 1.47, "N33–C34": 1.48, "Al1–N42": 2.0, "C38–N42": 1.49, "N42–C43": 1.48}, "bader_charge_e": -0.84, "bader_charges_e": {"Al1": 1.92, "C2": 0.01, "C6": 0.95, "N7": -1.34, "C8": 0.35, "C10": 0.01, "C14": 0.01, "N18": -1.32, "C19": 0.34, "C21": 0.01, "C25": 0.02, "C29": 0.3, "N33": -1.49, "C34": 0.28, "C38": 0.26, "N42": -1.48, "C43": 0.29}, "work_function_eV": {"clean": 4.58, "with_it": 3.22}, "d_band_centre_of_the_bonded_atoms_when_clean_eV": -3.3, "largest_move_of_a_slab_atom_Å": 0.9, "wavenumbers_cm-1": "65i 53 60 69 86 87 101 110 119 124 126 137 144 154 160 169 173 187 198 201 213 218 230 249 252 260 272 278 284 303 315 322 328 351 358 359 379 389 403 414 430 471 495 556 591 597 671 767 782 852 868 900 901 903 909 925 926 979 1008 1011 1021 1048 1066 1074 1088 1094 1097 1114 1123 1127 1128 1130 1141 1183 1196 1206 1294 1297 1306 1327 1341 1346 1349 1364 1368 1379 1381 1382 1404 1405 1408 1416 1418 1420 1424 1427 1427 1429 1432 1436 1441 1442 1445 1448 1452 1455 1458 1463 1520 2859 2863 2882 2885 2889 2902 2923 2928 2934 2941 2942 2943 2949 2960 2961 2970 2986 2995 3001 3002 3004 3009 3012 3013 3019 3025 3027 3045 3092", "structure_Å": "Al1 0.00 0.00 1.71; C2 0.83 3.19 4.64; H3 0.50 2.27 5.13; H4 0.22 4.01 5.04; H5 1.87 3.39 4.92; C6 0.66 3.08 3.15; N7 1.57 3.38 2.24; C8 2.89 3.97 2.49; H9 3.28 4.15 1.48; C10 2.78 5.35 3.16; H11 3.74 5.88 3.06; H12 2.01 5.96 2.65; H13 2.53 5.29 4.23; C14 3.91 3.05 3.17; H15 3.60 2.72 4.17; H16 4.86 3.59 3.27; H17 4.11 2.17 2.55; N18 -0.48 2.61 2.56; C19 -1.82 2.93 3.11; H20 -2.52 2.53 2.35; C21 -2.06 4.45 3.16; H22 -1.85 4.92 2.19; H23 -3.12 4.65 3.40; H24 -1.44 4.94 3.92; C25 -2.16 2.29 4.46; H26 -1.79 2.89 5.30; H27 -1.75 1.28 4.55; H28 -3.25 2.22 4.56; C29 -2.77 -0.46 2.67; H30 -2.93 0.60 2.46; H31 -3.69 -1.00 2.38; H32 -2.60 -0.60 3.75; N33 -1.62 -0.98 1.90; C34 -1.49 -2.41 2.23; H35 -0.78 -2.92 1.56; H36 -2.47 -2.92 2.10; H37 -1.18 -2.56 3.28; C38 2.64 -0.27 2.57; H39 2.61 0.70 2.05; H40 2.50 -0.09 3.65; H41 3.65 -0.71 2.41; N42 1.58 -1.18 2.05; C43 1.67 -2.44 2.83; H44 1.34 -2.28 3.87; H45 2.71 -2.79 2.84; H46 1.06 -3.23 2.38; Al(s) -1.80 -0.74 -0.34; Cu(s) 0.42 0.76 -0.40; Al(s) 1.67 -1.43 -0.03; Al(s) 0.32 3.08 0.71"}}, "notes": ["Whatever has over nine atoms other than H is in a wider cell than the rest. Each energy is taken against its own cell's clean slab.", "In RPBE the reactant lies above the free molecule at this structure, so that method's rates here mean little.", "No barrier was sought between the gas and its adsorbed state."], "notes_on_the_results": {"doubts": ["The top moves an atom of the slab by 0.9 Å, so it doesn't simply lie on the face as that was cut."]}, "run_times": ["a search for a fragment's poses with the learned potential PET-MAD (142 atoms): 1,472 s on 16 vCPUs (AMD EPYC).", "a search for a step's saddles with the learned potential PET-MAD (142 atoms): 5,561 s on 16 vCPUs (Intel Xeon).", "rev-vdW-DF2 search for a saddle and its ends in our DFT code, with the learned potential PET-MAD choosing the steps (142 atoms): 1,846 s on 16 vCPUs (Intel Xeon).", "rev-vdW-DF2 relaxation of a slab in our DFT code (96 atoms): 142 s on 16 vCPUs (Intel Xeon).", "rev-vdW-DF2 single point on a slab in our DFT code, with a search for lower electronic states, 3 runs (96 to 142 atoms): 43 to 356 s each on 16 vCPUs (AMD EPYC, Intel Xeon).", "r²SCAN+rVV10 single point on a slab in our DFT code, with a search for lower electronic states, 2 runs (96 to 142 atoms): 120 to 154 s each on 16 vCPUs (AMD EPYC).", "optB88-vdW single point on a slab in our DFT code, with a search for lower electronic states, 2 runs (96 to 142 atoms): 46 to 51 s each on 16 vCPUs (AMD EPYC, Intel Xeon).", "RPBE single point on a slab in our DFT code, with a search for lower electronic states, 2 runs (96 to 142 atoms): 25 to 53 s each on 16 vCPUs (AMD EPYC, Intel Xeon).", "searches for saddles and their ends with a learned potential, and not DFT (142 atoms): 37 s on one shared H100.", "rev-vdW-DF2 force constants of an adsorbate by finite differences in our DFT code, 8 runs (142 atoms): 735 to 3,091 s each on 16 vCPUs (AMD EPYC, Intel Xeon)."]}